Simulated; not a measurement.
{"formula": "PdAg2Au3", "space_group": "Fddd", "property": "optical response and colour of a metal", "method": {"name": "r²SCAN", "program": "dft", "known_error": "In our tests on 21 metals, its reflectance near 633 nm missed the measured one by 4 percentage points in the median, but by 19 to 28 in copper, TiN and AuAl₂, and in an earlier test by 38 in VN."}, "notes": ["The spectrum is that of independent particles, without local fields or spin–orbit coupling. The free electrons' damping isn't calculated, but taken as 0.1 eV. The transitions between bands are smeared by 0.1 eV, and their lifetimes, which would smooth peaks and dips, are left out.", "A reflectance is a flat surface's at normal incidence, and the colour is that of its mirror reflection in daylight. They and ε are means over polarisations. The film is free-standing and has that mean ε, and the sunlight is AM1.5G. The sphere is far smaller than the wavelength, and a value for a range is a mean over photon energy.", "r²SCAN puts the filled d bands of Ag and Au too high, so any transitions from them begin too low, in a true metal by some tenths of an eV.", "The lowest plasmon is taken as the first energy at which ε₁ rises through zero with an ε₂ under 2, or under 5 if that zero is sharp.", "The remaining notes are on the crystal's structure and ground state.", "The crystal's relaxation began in space group C2/c with 12 atoms in the primitive cell, and ended within 0.03 Å of the higher symmetry of space group Fddd."], "values": {"unscreened_plasma_energy_of_free_electrons_eV": 6.61, "least_unscreened_plasma_energy_over_polarisations_eV": 6.15, "polarisation_of_plasmon_and_onset": "along b", "lowest_plasmon_eV": null, "interband_onset_eV": null, "reflectance_percent": {"450 nm": 51, "550 nm": 60, "633 nm": 65, "650 nm": 66}, "permittivity_at_633_nm": {"ε1": -8.9, "ε2": 11}, "interband_ε2": {"0.5 eV": 74, "0.75 eV": 21, "1 eV": 9.3, "1.25 eV": 8.1, "1.5 eV": 10, "2 eV": 10, "3 eV": 7.8, "5 eV": 4.6}, "plasmonic_quality_−ε1/ε2_at_633_nm": 0.81, "colour_CIELAB": {"L*": 82, "a*": 1, "b*": 9, "C*": 9}, "sunlight_absorbed_by_an_opaque_piece_percent": 28, "daylight_through_a_10_nm_film_percent": 38, "width_of_hyperbolic_range_eV": 0.0, "absorption_of_a_small_sphere_in_water_um2_per_um3": {"400 to 700 nm": 27, "700 to 1350 nm": 4.1}, "mean_interband_ε2_from_800_to_2500_nm": 18}, "structure": {"origin_choice": 2, "cell": {"a": 5.764, "b": 8.17, "c": 17.276}, "sites": [["Pd", "8a", 0.125, 0.125, 0.125], ["Ag", "16g", 0.125, 0.125, 0.2919], ["Au", "8b", 0.125, 0.125, 0.625], ["Au", "16g", 0.125, 0.125, 0.4577]], "relaxed_in": "r²SCAN", "starting_structure": "a calculated one from the Alexandria database"}, "ground_state": {"method": "r²SCAN", "program": "dft", "energy_above_hull_meV_per_atom": 15, "magnetic_order": "none"}, "notes_on_the_results": {"notes": ["The free electrons' plasma energy is 6.61 eV (6.2 along a, 7.1 along b and 6.5 along c). The plasmon is given for light polarised along b, where the crystal conducts best. That polarisation's ε₁ first rises through zero at 5.98 eV, but with an ε₂ of 3.7 that is too damped to count as a plasmon. With such a loss a zero counts only if its width is under a fifth of its energy, and this one's width is more than that energy. That polarisation has no plasmon up to 24 eV.", "Up to 8 eV, the mean ε₂ of the transitions between bands has a local peak of 10 at 1.8 eV. For light polarised along b, the ε₂ of the transitions between bands is already over 1 at 0.3 eV, the lowest energy that is looked at, so no onset is given.", "The absorption of a small sphere of it in water has no strong, clear peak between 0.5 and 5 eV, but rises to 87 μm² per μm³ by 5 eV. The sphere's plasmon needs ε₁ near −3.5 and a small ε₂.", "From 5.78 eV to 5.98 eV, ε₁ is negative for one polarisation and positive for another. But to count as hyperbolic it has to be larger in size than ε₂ in both, and no such range is 0.05 eV wide. Within that stretch it comes nearest at 5.87 eV, where ε is 0.03 + 3.9i along a, −0.06 + 3.8i along b and 0.06 + 3.8i along c.", "The remaining notes are on the crystal's structure and ground state.", "Another structure of this formula, one from Alexandria in space group P2_1/m, lies 12 meV per atom below the crystal."]}, "run_times": {"this_property": ["r²SCAN single point with independent-particle optics (12 atoms, 288 k-points, 144-point k-mesh for the optics, 187 bands, k·p interpolation between the k-points): 77 s on 16 vCPUs (Intel Xeon)."]}}